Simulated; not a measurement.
{"formula": "Mg2Sn2As3P", "space_group": "C2", "property": "dielectric response", "method": {"name": "r²SCAN perturbation theory for the field, and r²SCAN+rVV10 finite displacements for the vibrations, at 0 K", "program": "dft", "known_error": "In our tests against measurements, in r²SCAN, electronic permittivities of main-group and closed-shell compounds were typically 4% too high (65 crystals), and static ones under 20 were 4% off (85, mostly measured at room temperature)."}, "notes": ["In our tests on crystals that have gaps under 1.5 eV and no Pb or Bi, the electronic permittivity was up to 40% off.", "The indices and the reflectance, at normal incidence, hold well below the gap and above the vibrations, and the polarisability is by Clausius and Mossotti's relation. A single permittivity is a mean over directions, and the single index and the reflectance follow from the mean electronic permittivity. The principal indices are listed lowest first, and the birefringence is their spread.", "Tensors have x along a and y in the plane of a and b, and a Born tensor is that of the atom at its site's listed position, with a row for each direction of the field. An element's sites are numbered in the structure's order.", "The listed frequencies are harmonic, at Γ and transverse, with each degenerate set given once. Stability away from Γ wasn't calculated.", "The static permittivity is for a cell that keeps its shape, so it leaves out any part from a piezoelectric strain.", "The values leave out spin–orbit coupling.", "The remaining notes are on the crystal's structure and ground state.", "The gap in r²SCAN+rVV10 is typically 20 to 30% too narrow, by our tests."], "caution": "Some of these results are doubtful; see the notes after them.", "structure": {"cell": {"a": 13.186, "b": 6.044, "c": 6.004, "beta": 116.86}, "sites": [["Mg", "4c", 0.121, 0, 0.8629], ["Sn", "4c", 0.1242, 0.5105, 0.3777], ["As", "2a", 0, 0.2578, 0], ["As", "4c", 0.2502, 0.2579, 0.7533], ["P", "2b", 0, 0.7493, 0.5]], "relaxed_in": "r²SCAN+rVV10", "starting_structure": "a calculated one from the Open Quantum Materials Database"}, "values": {"static_permittivity": 11.6, "electronic_permittivity": 9.22, "ionic_permittivity": 2.41, "refractive_index": 3.04, "principal_refractive_indices": [2.996, 3.0, 3.114], "birefringence": 0.118, "reflectance_below_the_gap": 0.255, "electronic_polarisability_Å3_per_formula_unit": 37.3, "static_permittivity_tensor": [[12.0, 0, 0.3], [0, 11.3, 0], [0.3, 0, 11.6]], "electronic_permittivity_tensor": [[9.59, 0, 0.25], [0, 8.98, 0], [0.25, 0, 9.11]], "born_charges_e": [{"site": "Mg", "mean": 1.86, "tensor": [[1.68, 0.16, -0.16], [-0.19, 2.02, 0.34], [-0.17, -0.34, 1.9]]}, {"site": "Sn", "mean": 2.52, "tensor": [[2.66, -0.31, 0.18], [0.28, 2.41, -0.59], [0.13, 0.62, 2.49]]}, {"site": "As1", "mean": -2.09, "tensor": [[-2.13, 0, 0.18], [0, -2.04, 0], [0.1, 0, -2.11]]}, {"site": "As2", "mean": -2.1, "tensor": [[-2.01, -0.14, -0.11], [0.01, -2.22, 0.02], [-0.07, -0.07, -2.08]]}, {"site": "P", "mean": -2.48, "tensor": [[-2.54, 0, 0.01], [0, -2.38, 0], [0.13, 0, -2.5]]}], "infrared_active_frequencies_cm-1": [69, 70, 94, 97, 100, 105, 192, 194, 205, 207, 208, 227, 228, 242, 275, 284, 286, 289, 322, 339, 344], "permittivity_that_each_adds": [0.01, 0.0, 0.15, 0.04, 0.0, 0.08, 0.01, 0.01, 0.01, 0.03, 0.01, 0.17, 0.26, 0.02, 0.28, 0.01, 0.28, 0.28, 0.26, 0.25, 0.23], "other_optical_frequencies_cm-1": [], "highest_polar_longitudinal_frequency_cm-1": 360}, "ground_state": {"method": "r²SCAN+rVV10", "program": "dft", "energy_above_hull_meV_per_atom": 2, "magnetic_order": "none"}, "notes_on_the_results": {"notes": ["The least direct gap is only 1.18 eV in r²SCAN, whose gaps are usually too narrow, so the electronic permittivity and the figures that follow from it may be too large. In our tests r²SCAN's ε∞ was 7% above measurement in GaAs, but 29% in Cu₂O, whose band edge has d states.", "Of the 2.41 that the ions add to the mean permittivity, 0.28 comes from the vibration at 289 cm⁻¹ (kinetic energy 76% Mg and 24% As), 0.28 from that at 275 cm⁻¹ (76% Mg and 23% As) and 0.28 from that at 286 cm⁻¹ (72% Mg and 27% As). The lowest vibration that adds 0.1 or more is at 94 cm⁻¹ (42% As, 35% Sn and 19% Mg), and adds 0.15. The polar vibrations' mean frequency, weighted by what each adds and taken over inverse squares, is 206 cm⁻¹.", "The lowest optical vibration's kinetic energy is 42% As, 41% Sn and 12% Mg, and the highest one's 58% P and 37% Mg."]}, "run_times": {"this_property": ["r²SCAN+rVV10 finite-difference Γ-point phonons with their ground state (8 atoms, 120 k-points): 88 s on 16 vCPUs (AMD EPYC).", "r²SCAN DFPT permittivity and Born charges with their ground state (8 atoms, 120 k-points, 8×8×8 k-mesh for the density and further k-points of its own for the field's response): 5.4 min on 16 vCPUs (Intel Xeon).", "Together these used 1.8 vCPU-hours."]}}